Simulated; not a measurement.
{"formula": "Zn3As2", "space_group": "P4_2/nmc", "property": "Bader charges", "method": {"name": "r²SCAN, with Bader's analysis of the density", "program": "our DFT code", "known_error": "In our tests on over 100 crystals, our DFT code's and VASP's mean charges of an element differed by 0.01 e in the median, and by about 0.3 e at most, in perchlorates, where our DFT code's match a calculation with all the electrons."}, "notes": ["A Bader charge is not an oxidation state: in a salt it's usually smaller, and in an alloy it also counts how the atoms share the space.", "Our own script averages the atoms' charges, and gives any maximum of the density on a bond between two like atoms of a non-metal or metalloid to those atoms."], "caution": "The crystal's structure or ground state is in some doubt; see the notes after the results.", "structure": {"origin_choice": 2, "cell": {"a": 8.32, "c": 11.728}, "sites": [["Zn", "8g", 0.25, 0.0305, 0.1365], ["Zn", "8g", 0.25, 0.5024, 0.3948], ["Zn", "8g", 0.25, 0.5292, 0.8611], ["As", "4c", 0.75, 0.25, 0.0012], ["As", "4d", 0.25, 0.25, 0.4963], ["As", "8f", 0.0015, 0.9985, 0.25]], "relaxed_in": "r²SCAN", "starting_structure": "a calculated one from the Open Quantum Materials Database"}, "values": {"mean_charges_e": {"Zn": 0.61, "As": -0.92}, "mean_basin_volumes_Å3": {"Zn": 15.6, "As": 27.3}}, "ground_state": {"method": "r²SCAN", "program": "our DFT code", "energy_above_hull_meV_per_atom": 0, "magnetic_order": "none"}, "notes_on_the_results": {"notes": ["The remaining notes are on the crystal's structure and ground state.", "In r²SCAN, a gap as narrow as this crystal's is often half the real one, or less."]}, "run_times": {"this_property": ["Our DFT code, r²SCAN single point with Bader charges (40 atoms, 64 k-points): 28 s on 16 vCPUs (AMD EPYC)."]}}